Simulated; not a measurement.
{"formula": "Fr2Rb2OAt2", "space_group": "I4/mmm", "property": "electric field gradients and quadrupole couplings", "method": {"name": "r²SCAN+rVV10", "program": "dft", "known_error": "In our tests on 74 crystals, 83 quadrupole couplings of various elements lay typically 10% from the measured ones, and within 25% four times in five, though small ones can be far off."}, "notes": ["The gradients are for atoms at rest. Vzz is the tensor's principal value of largest size. A coupling is the size of eQVzz/h, for the isotope's tabulated quadrupole moment Q (Stone, IAEA, INDC(NDS)-0833, 2021).", "Spin–orbit coupling is left out, which can move the gradients at and beside At. In our tests it moved some heavy elements' by next to nothing, and Bi's in Bi₂Se₃ by over half.", "We haven't compared a gradient at Fr and At with measurement, so the known error doesn't cover it.", "The remaining notes are on the crystal's structure and ground state.", "Nearly all the compounds of At and Fr from which the hull is built are copies of like elements' compounds, so a missing competing phase is likelier than usual.", "Spin–orbit coupling, left out unless a result names it, is strong in At. In our r²SCAN tests it raised four astatides' formation energies by 0.2 eV per At atom, lowered KAtF₄'s by as much, and narrowed the astatides' gaps by up to 0.9 eV."], "caution": "The crystal's structure or ground state is in some doubt; see the notes after the results.", "structure": {"cell": {"a": 5.717, "c": 19.186}, "sites": [["Fr", "4e", 0, 0, 0.1469], ["Rb", "4c", 0, 0.5, 0], ["O", "2a", 0, 0, 0], ["At", "4e", 0, 0, 0.3649]], "relaxed_in": "r²SCAN+rVV10", "starting_structure": "a guess, made by putting other elements into another crystal's structure, with its cell estimated from like compounds, by learned potentials and a fit to DFT's volumes"}, "values": {"sites": {"Fr": {"Vzz_1e21_V_per_m2": -23.2, "asymmetry": 0.0}, "Rb": {"Vzz_1e21_V_per_m2": -14.4, "asymmetry": 0.2, "Vzz_axis": "at right angles to c (towards a neighbouring O)", "isotope": "87Rb", "quadrupole_coupling_size_MHz": 46.5, "highest_NQR_line_MHz": 23.4}, "O": {"Vzz_1e21_V_per_m2": -1.19, "asymmetry": 0.0, "isotope": "17O", "quadrupole_coupling_size_MHz": 0.739, "highest_NQR_line_MHz": 0.222}, "At": {"Vzz_1e21_V_per_m2": -3.85, "asymmetry": 0.0}}}, "ground_state": {"method": "r²SCAN+rVV10", "program": "dft", "energy_above_hull_meV_per_atom": 12, "magnetic_order": "none"}, "notes_on_the_results": {"notes": ["The remaining notes are on the crystal's structure and ground state.", "At its size, the gap in r²SCAN+rVV10 is typically 20 to 40% too narrow, by our tests, and can be under half the real one."]}, "run_times": {"this_property": ["r²SCAN+rVV10 single point with electric field gradients (7 atoms, 147 k-points): 30 s on 4 vCPUs (Intel Xeon)."]}}